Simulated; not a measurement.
{"formula": "C12H18Br2N2O2", "space_group": "P-1", "property": "refractive index and optical absorption", "method": {"name": "r²SCAN+rVV10 by independent particles, moved to HSE06's gap, without excitons, local fields, phonons or spin–orbit coupling", "program": "dft", "known_error": "In our tests on three crystals of molecules or rare-gas atoms the refractive index was 6 to 9% too high, partly because their relaxed cells are denser than the measured ones."}, "notes": ["Local fields, which are strong in a molecule or a molecular ion, would lower the index most along its bonds, and can halve the birefringence, though they hardly changed a carbonate's.", "The onsets rest on HSE06's gap, which is too narrow in such crystals, and leave out excitons, which lower a real edge and so take back much of that error, or reverse it. In our two tests, that gap lay 0.3 and 0.4 eV above the measured edge of absorption."], "caution": "Some of these results are doubtful; see the notes after them.", "values": {"refractive_index_at_long_wavelengths": 1.79, "electronic_permittivity": 3.2, "refractive_index_at_589_nm": 1.87, "refractive_index_at_589_nm_by_polarisation": {"at 26° from a": 1.63, "at 41° from b": 1.89, "at 51° from b": 2.07}, "birefringence_at_long_wavelengths": 0.371, "birefringence_at_589_nm": 0.447, "abbe_number": null, "onset_of_direct_absorption_at_1_per_μm_eV": 2.69, "onset_above_band_gap_eV": 0.01, "onset_of_direct_absorption_at_10_per_μm_eV": 2.86, "direct_absorption_at_589_nm_per_μm": 0, "efficiency_of_an_ideal_solar_cell_0.5_μm_thick_by_direct_absorption_percent": 8.2}, "structure": {"cell": {"a": 7.012, "b": 9.943, "c": 11.174, "alpha": 107.37, "beta": 99.19, "gamma": 94.09}, "sites": [["C", "2i", 0.0122, 0.2139, 0.3024], ["C", "2i", 0.0242, 0.0743, 0.3027], ["C", "2i", 0.0465, 0.1863, 0.811], ["C", "2i", 0.0709, 0.0474, 0.8081], ["C", "2i", 0.1018, 0.3255, 0.4074], ["C", "2i", 0.1329, 0.0549, 0.4114], ["C", "2i", 0.1251, 0.2983, 0.9187], ["C", "2i", 0.1864, 0.0283, 0.915], ["C", "2i", 0.2171, 0.1702, 0.5147], ["C", "2i", 0.264, 0.1438, 0.02], ["C", "2i", 0.2728, 0.4238, 0.6275], ["C", "2i", 0.2943, 0.3966, 0.1375], ["H", "2i", 0.0387, 0.7886, 0.2676], ["H", "2i", 0.0685, 0.7608, 0.7777], ["H", "2i", 0.1001, 0.4358, 0.4115], ["H", "2i", 0.11, 0.4081, 0.9265], ["H", "2i", 0.1544, 0.9506, 0.4189], ["H", "2i", 0.165, 0.4314, 0.1746], ["H", "2i", 0.1557, 0.4449, 0.6817], ["H", "2i", 0.2181, 0.9244, 0.9189], ["H", "2i", 0.2988, 0.1608, 0.6022], ["H", "2i", 0.3159, 0.5163, 0.6002], ["H", "2i", 0.3533, 0.136, 0.106], ["H", "2i", 0.3685, 0.4822, 0.1134], ["H", "2i", 0.3914, 0.3626, 0.2056], ["H", "2i", 0.3961, 0.3963, 0.6836], ["H", "2i", 0.3934, 0.7935, 0.2896], ["H", "2i", 0.4104, 0.786, 0.1512], ["H", "2i", 0.4223, 0.8222, 0.6404], ["H", "2i", 0.4953, 0.0265, 0.2691], ["O", "2i", 0.4698, 0.8356, 0.2409], ["O", "2i", 0.4894, 0.8737, 0.727], ["N", "2i", 0.2003, 0.3031, 0.5117], ["N", "2i", 0.2298, 0.2757, 0.021], ["Br", "2i", 0.2572, 0.6652, 0.9471], ["Br", "2i", 0.2658, 0.6928, 0.4272]], "relaxed_in": "r²SCAN+rVV10", "starting_structure": "a measured one from the Crystallography Open Database"}, "ground_state": {"method": "r²SCAN+rVV10", "program": "dft", "energy_above_hull_meV_per_atom": 173, "magnetic_order": "none"}, "notes_on_the_results": {"notes": ["Every transition is moved up by 0.73 eV, which makes the least direct gap 2.69 eV, as in HSE06. That is also its band gap, to within 0.02 eV.", "The transition across r²SCAN+rVV10's least direct gap, at Γ, is weak: its Kane energy 2|p|²/m is 0.05 eV, as a mean over polarisations. The first transition at that point whose mean Kane energy is 1 eV or more lies 1.68 eV higher.", "Some polarisation reaches 1 per μm at 2.69 eV, and at 2.80 eV all of them do, a spread of 0.11 eV. The first polarisation lies at 41° from b and the last at 49° from a, 88° apart.", "Up to 10 eV, the mean ε₂, smoothed by 0.1 eV, has 6 peaks, of which the lowest in energy and the most prominent are 0.85 at 2.9 eV, 5.0 at 4.5 eV, 2.4 at 6.5 eV and 1.9 at 7.3 eV.", "The mean index rises by 0.1165 from 656 to 486 nm, for an Abbe number of 7.5, which doesn't count, since the crystal absorbs at or near those wavelengths.", "Sunlight (AM1.5G) offers 4.2 mA/cm² above the band gap of 2.68 eV, of which a film 500 nm thick on a mirror, with no reflection at its front, absorbs 3.8. With only the radiative loss of a perfect absorber with that gap, a film's efficiency would be 8.2%.", "Spin–orbit coupling, which is left out, narrows the band gap by 0.09 eV, and may move the onsets by as much.", "The remaining notes are on the crystal's structure and ground state.", "In our tests on crystals of molecules, so narrow a gap in r²SCAN+rVV10 was typically 25 to 40% narrower than HSE06's, which may itself be too narrow."]}, "run_times": {"this_property": ["HSE06 single point with band energies (72 atoms, 12 k-points, bands at 6 k-points): 67 s on 32 vCPUs (Intel Xeon).", "r²SCAN+rVV10 single point with independent-particle optics (72 atoms, 30 k-points, 277 bands, k·p interpolation between the k-points): 98 s on 16 vCPUs (Intel Xeon).", "r²SCAN+rVV10 single point with independent-particle optics (72 atoms, 30 k-points, 1 k-point for the optics, 94 empty bands): 57 s on 16 vCPUs (Intel Xeon).", "Together these used 77 vCPU-minutes."]}}